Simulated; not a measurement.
{"formula": "Hf3TiO8", "space_group": "P-1", "property": "point defect", "of": {"defect": "Cl on O's site", "site": ["O", "2i", 0.426, 0.6567, 0.9168]}, "method": {"name": "HSE06 supercell at one k-point, with the atoms relaxed from where r²SCAN left them after a search in PBEsol, and corrected for its size, with r²SCAN's changes of energy in a larger supercell of 192 atoms", "program": "VASP 6.6.1, with our DFT code for the band gap and the permittivities, and pydefect 0.10.1 for the correction", "known_error": "Twenty donors' levels were 0.13 eV from measured ones on average, but the eight deeper than 0.1 eV were 0.3 off and the worst 1.2; those tests had no larger supercell and no relaxation in the hybrid."}, "notes": ["Only the nearest neighbours are listed, so longer bonds may be left out. An element's sites are numbered in the order in which the structure lists them.", "In such a compound of Ti, HSE06's gap may be too wide as well as too narrow, and the levels' depths err with it.", "The remaining notes are on the crystal's structure and ground state.", "In a wide-gap oxide of Ti, V, Nb, Ta, Mo or W, the gap in r²SCAN is typically 0 to 15% below the measured edge of absorption, by our tests."], "caution": "Some of these results are doubtful; see the notes after them.", "values": {"host_band_gap_eV": 4.67, "stable_charges": [1, 0], "further_charges_may_be_stable": true, "transition_levels": [{"charges": "+1/0", "above_valence_band_eV": 3.52, "below_conduction_band_eV": 1.15}], "capture_of_a_carrier": {"charge_before": 0, "captures": "hole", "zero_phonon_line_eV": 3.52, "relaxation_energy_eV": 0.98, "mean_phonon_energy_meV": 75, "huang_rhys_factor": 13.0, "classical_barrier_to_nonradiative_capture_eV": 1.64, "emission_peak_if_radiative_eV": 2.54, "emission_width_at_300_K_eV": 0.68}}, "structure": {"cell": {"a": 5.044, "b": 5.26, "c": 10.203, "alpha": 90.66, "beta": 90.83, "gamma": 99.17}, "sites": [["Hf", "2i", 0.2154, 0.2859, 0.4804], ["Hf", "2i", 0.2183, 0.2916, 0.9786], ["Hf", "2i", 0.2201, 0.794, 0.7704], ["Ti", "2i", 0.2484, 0.7938, 0.2731], ["O", "2i", 0.0391, 0.0346, 0.6243], ["O", "2i", 0.0505, 0.0217, 0.1219], ["O", "2i", 0.0613, 0.533, 0.6248], ["O", "2i", 0.0633, 0.5293, 0.1342], ["O", "2i", 0.4273, 0.6471, 0.407], ["O", "2i", 0.426, 0.6567, 0.9168], ["O", "2i", 0.4337, 0.137, 0.3383], ["O", "2i", 0.4449, 0.16, 0.8323]], "relaxed_in": "r²SCAN", "starting_structure": "an ordered model of a disordered alloy, made by putting other elements into a structure from the Materials Project or the Crystallography Open Database and relaxing it with the learned potential PET-OMat"}, "ground_state": {"method": "r²SCAN", "program": "our DFT code", "energy_above_hull_meV_per_atom": 27, "magnetic_order": "none"}, "notes_on_the_results": {"notes": ["Charges from +1 to −1 were calculated, in a supercell of 96 atoms whose images lie 10.5 Å apart. There, at one mean-value k-point, away from Γ, VASP relaxed 42 defect structures with PBEsol, and then, with r²SCAN, the best at each charge that the defect held. A relaxation stops, often at its first step in the second functional, once it is predicted to gain under 4 meV more in the first or 8 meV in the second, and that gain is counted. One that runs out of steps may have up to 50 meV left. The size correction (after Kumagai and Oba) uses a static permittivity of 18 to 30 by axis. Each of three sites of O had its own search through the charges. The numbers here are for the site O6, on which the defect costs least in r²SCAN, to within 0.05 eV, at a charge of 0. Of the eight sites that O has, only three were calculated.", "VASP then relaxed the perfect cell and two of the defect's structures in HSE06, on the same lattice. The perfect cell's atoms moved by up to 0.02 Å, which gained 0.06 eV, and the defect's structures were given the same moves beforehand. The valence-band top is the perfect cell's highest level, moved by r²SCAN's step from its k-point to the true top. The gap of 4.67 eV is HSE06's by our DFT code on r²SCAN's structure, plus the 0.08 eV by which relaxing widened it at the cell's k-point. These values leave out spin–orbit coupling, which hardly changes the ground state's gap.", "With r²SCAN, VASP also relaxed the states that are stable or nearly so in a larger supercell, of 192 atoms whose images lie 13.4 Å apart, and corrected them likewise. That changed their energies by −0.01 eV at +1 and +0.01 eV at 0. HSE06 wasn't run in that cell, and its energies at those charges are given the same changes.", "As the Fermi level rises through the gap, the defect's charge goes from +1 to 0. (+1/0) lies 3.52 eV above the valence-band top and 1.15 eV below the conduction-band bottom. No negative state was found to be stable in the gap (but no starting structure put a second electron into the first one's distortion).", "Counting from the valence-band top, the study from r²SCAN's energies, in HSE06's gap of 4.59 eV on r²SCAN's structure, has (+1/0) at 3.68 eV. That study's energy at a charge of 0 isn't plain r²SCAN's, whose self-interaction tends to spread a carrier. The trapped electron's energy is taken from its orbital, as calculated in the same structure without that carrier.", "At a charge of +1, it has 3 Hf at 2.37 to 2.53 Å and 5 O at 2.60 to 2.81 Å, where O had 3 Hf at 2.01 to 2.13 Å and 5 O at 2.55 to 2.92 Å, and lies 0.5 Å off the site. At a charge of 0, with one unpaired electron and 96% of the atoms' spin on one Ti, it has 3 Hf at 2.36 to 2.52 Å and 5 O at 2.62 to 2.79 Å, where O had 3 Hf at 2.01 to 2.13 Å and 5 O at 2.55 to 2.92 Å, and lies 0.5 Å off the site.", "The defect's own relaxation in HSE06 gained 0.01 eV at +1 and 0.04 eV at 0. With self-interaction taken out, the study in r²SCAN traps an electron 0.90 eV from the conduction-band bottom, at a charge of 0. Methods can differ by half an eV or more on such a carrier, even on one structure.", "At a charge of 0 the defect can capture a hole from the valence-band top, which frees 3.52 eV. The atoms then move, by 1.7 amu^½ Å in mass-weighted distance, and give 0.98 eV to phonons, so the emission peaks at 2.54 eV. Of that relaxation, 0.23 eV is the correction for the cell's size, mostly for the ions' polarisation beyond it. The motion and its forces are only those within the cell. By the forces that set off that motion, the phonons' mean energy is 75 meV, and so the Huang–Rhys factor is 13. That makes the band 0.64 eV wide at half its height in the cold, and 0.68 eV at 300 K. The two states' parabolas cross 1.6 eV up, which is the classical barrier to capture without light. Any error in HSE06's gap passes into these energies. Stiff modes rule the phonons' mean energy, so the Huang–Rhys factor is a lower bound. In our one test, HSE06 put the emission of C in GaN 0.6 eV too low.", "At a charge of −1 the extra electrons spread widely from each of the search's usual starting structures that settled in PBEsol, whose conduction band lies too low. A DX centre isn't ruled out.", "The levels on the other sites are only for information, and are from r²SCAN's energies in the first supercell, counted from HSE06's valence-band top. On O2 it costs 0.22 eV more in mid-gap, and has (+1/0) at 3.62 eV. On O1 it costs 0.38 eV more in mid-gap, and has (+1/0) at 3.77 eV."]}, "run_times": {"this_property": ["Our DFT code, r²SCAN single point (24 atoms, 40 k-points): 21 s on 4 vCPUs (Intel Xeon 6975P-C).", "Our DFT code, HSE06 single point with band energies (24 atoms, 18 k-points, bands at 7 k-points): 2.8 min on 16 vCPUs (AMD EPYC).", "Our DFT code, r²SCAN single point with band energies (24 atoms, 72 k-points, bands at 4 k-points): 32 s on 4 vCPUs (Intel Xeon 6975P-C).", "Our DFT code, r²SCAN DFPT Γ-point phonons, permittivity and Born charges with their ground state (24 atoms, 40 k-points, further k-points of its own for the field's response): 3.3 min on 16 vCPUs (Intel Xeon).", "pydefect, finite-size charge corrections, 61 runs: 2 to 5 s each on 4 vCPUs, summing to 2.6 min.", "Its runs, timed or not, include those on the perfect crystal, and the semilocal search for the defect's structures."]}}